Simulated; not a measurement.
{"material": "amorphous SiO₂/largely crystalline HfO₂ with an oxide layer of 75% B and 25% Tm", "family": "dipole layers between amorphous silica and largely crystalline hafnia", "design": {"dopant": "Tm", "codopant": "B", "share": 75}, "added_cations_1e14_per_cm2": {"B": 5.44, "Tm": 1.81}, "method": "Learned potentials made this structure. NEP89 quenched the two films, and PET-MAD relaxed them, and then, with every mass set to 25 u, melted the middle of the stack at 5000 K, held it at 3200 K for 4.5 ps, cooled it to 1400 K in 9 ps and then to 100 K, and relaxed it. r²SCAN in our DFT code at 500 eV (PAW, Γ point, dipole correction) then relaxed it for up to 12 steps, towards 0.12 eV/Å. Atoms tagged 0 stayed where the potentials put them, and those tagged 2 moved as one body. The undoped stacks' and crystalline oxides' values were calculated beforehand in our DFT code, with the same PAW files. A threshold shift is the vacuum step of a blank, which is the same stack with a layer of HfO₂, less this stack's. The learned potential is poor for open 4f shells, so it melted Lu in place of Tm, and only the DFT relaxation tells the two apart. There Tm is trivalent, with its 4f electrons held in the core, so their levels are left out of the gap.", "check_against_measurements": "This method missed its check: for six elements, differences between mean shifts were 0.32 V off, where 0.25 was allowed and predicting no change gives 0.44. That supports a large change's direction, and not its size. The other quantities are unchecked. No measured shift was compared for B. No measured shift was compared for Tm.", "limits": "There is no silicon channel, gate metal or fixed charge, and the layer was put at the interface by hand. The potentials have no explicit long-range electrostatics. PET-MAD's energies favour large dipoles more than r²SCAN's do, so it probably exaggerates differences between layers. The slab's free faces can set its gap. The melt's height is fixed by an assumed volume for each oxide, which the added thickness mostly repeats.", "note": "This is one small glass. Its step scatters from glass to glass by 0.6 to 1.2 V, depending on the layer, so only the mean of many is a prediction. A state's shares are as our DFT code divides it among the atoms, and another division would give other shares.", "caution": "Some of these results are doubtful; see the notes after them.", "zero_of_the_shifts": "The blank only adds HfO₂ to HfO₂, which should shift nothing, yet its vacuum step lies 0.26 ± 0.05 V from that of the stack with no layer, for an unknown cause. So the zero of these shifts is unsure by about that much, and those from the blank were mostly more negative than the measured ones. This layer's mean shift is negative from the blank and positive from the stack with no layer, so the calculation doesn't show which way it moves a threshold.", "threshold_shift_of_all_cells_V": {"mean": -0.228, "standard_error": 0.086, "cells": 127, "mean_from_the_stack_with_no_layer": 0.036}, "r2SCAN": {"vacuum_step_hafnia_less_silica_eV": -1.082, "slab_gap_eV": 4.36, "highest_filled_state_shares": {"O": 0.95, "Si": 0.0, "Hf": 0.05, "B": 0.0, "Tm": 0.0}, "lowest_empty_state_shares": {"O": 0.38, "Si": 0.01, "Hf": 0.59, "B": 0.01, "Tm": 0.01}, "threshold_shift_V": -0.759, "largest_force_left_eV_per_angstrom": 0.278, "dopants": {"B": {"effective_coordination_number": 3.1, "oxygen_bond_angstrom": 1.383, "share_of_its_oxygens_on_Si": 0.19, "share_of_its_oxygens_on_Hf": 0.62}, "Tm": {"effective_coordination_number": 5.28, "oxygen_bond_angstrom": 2.2, "share_of_its_oxygens_on_Si": 0.56, "share_of_its_oxygens_on_Hf": 0.56}}, "Si_O_Si_bridges": 42, "oxygens_on_one_Si": 12, "O_O_bonds": 0}, "structure_from_the_learned_potentials": {"cell_angstrom": [10.5, 10.5, 29.0], "elements": "O Si O Si O O Si Si O Si O Si O O O O Si O O O O Si Si O O O Si O O O O O Si O O O O Si O O O O Si O O Si Si Si O O O Si O O Si O O O O O O Si Si O O O O O Si Si Si Si O Hf O O Hf O O O Hf Hf O O O Hf O Hf O Hf O O Hf O O O O Hf O O O O O Hf Hf O O Hf Hf O O Hf Hf O Hf O O Hf O O O O O O O O Hf O Hf O Hf O O O O O O Hf O O O Hf Hf Hf O B B O B Tm O O O O B O O B O O Tm O B O", "tags": "00111000011111000101011110011001010101110110101111110011011000000000001111222222211212111121222212111111212122222222212111122221112212121111211111111111111111111111", "positions_angstrom": [[10.264, 2.8, 5.484], [2.263, 7.018, 7.029], [2.209, 6.632, 13.538], [6.817, 0.043, 12.313], [3.471, 6.849, 11.25], [3.798, 2.827, 8.274], [10.419, 5.594, 7.524], [8.931, 3.667, 5.993], [3.517, 6.931, 6.026], [3.591, 7.188, 12.843], [4.015, 0.795, 9.925], [3.492, 2.318, 9.812], [8.018, 3.9, 11.287], [4.255, 8.764, 9.838], [2.628, 7.058, 8.609], [5.298, 7.05, 7.85], [6.586, 6.3, 8.442], [7.564, 9.302, 13.043], [7.691, 7.498, 8.507], [8.933, 6.39, 10.562], [1.378, 5.684, 6.846], [8.743, 1.248, 16.698], [4.473, 9.846, 14.094], [9.043, 2.164, 9.778], [0.636, 0.283, 11.068], [4.754, 1.205, 6.332], [3.985, 2.627, 6.669], [6.281, 10.125, 10.848], [2.424, 2.307, 16.277], [5.816, 10.239, 8.303], [1.142, 0.468, 6.114], [3.668, 8.821, 13.147], [9.658, 3.0, 8.554], [1.893, 2.403, 10.171], [2.437, 2.69, 6.121], [10.332, 1.568, 16.53], [10.167, 6.987, 8.301], [7.702, 5.462, 11.09], [4.205, 3.019, 11.118], [0.326, 10.369, 14.241], [7.506, 3.908, 5.207], [1.647, 8.472, 10.558], [5.1, 10.115, 9.763], [3.308, 9.922, 7.425], [5.535, 8.905, 18.415], [5.055, 7.336, 6.262], [0.592, 9.56, 10.018], [9.077, 7.491, 9.372], [6.513, 5.709, 9.991], [7.801, 1.346, 12.086], [9.588, 8.906, 9.971], [3.503, 3.056, 12.613], [1.452, 8.335, 6.521], [1.031, 9.946, 8.521], [3.005, 7.772, 10.021], [2.248, 1.952, 12.65], [5.306, 8.948, 6.039], [2.971, 4.573, 12.707], [7.548, 5.955, 12.66], [5.923, 6.235, 5.397], [10.247, 4.506, 8.707], [1.723, 9.815, 7.099], [6.281, 4.722, 5.968], [6.855, 5.044, 7.457], [4.933, 3.802, 6.04], [8.547, 2.899, 7.376], [9.44, 5.187, 6.303], [0.447, 2.175, 7.969], [0.943, 2.064, 6.4], [4.836, 10.209, 6.997], [1.116, 1.777, 11.479], [8.742, 2.457, 11.35], [2.424, 4.676, 18.227], [1.422, 0.535, 15.641], [0.61, 6.448, 23.73], [0.605, 8.89, 23.791], [9.36, 2.502, 23.369], [2.356, 6.497, 21.771], [4.106, 6.447, 23.728], [2.357, 1.25, 21.787], [2.356, 7.743, 23.36], [4.418, 4.037, 18.589], [1.337, 9.464, 16.823], [9.357, 9.222, 21.978], [5.545, 0.908, 17.307], [5.859, 2.502, 23.369], [4.342, 10.303, 20.113], [5.865, 1.252, 19.561], [7.828, 8.165, 16.18], [2.428, 6.364, 19.568], [5.854, 6.501, 21.77], [9.124, 4.721, 13.984], [0.609, 5.084, 22.253], [2.357, 3.968, 21.972], [7.608, 8.89, 23.793], [0.608, 3.646, 23.788], [7.826, 7.975, 19.825], [9.357, 7.746, 23.361], [7.453, 0.128, 20.176], [2.174, 7.48, 17.923], [8.392, 6.361, 17.702], [7.993, 0.337, 15.536], [3.032, 9.633, 18.425], [9.362, 6.316, 19.58], [4.107, 10.336, 22.269], [0.579, 10.349, 20.156], [9.36, 6.498, 21.774], [0.754, 3.585, 17.591], [7.609, 10.338, 22.272], [5.859, 3.972, 21.974], [7.609, 1.204, 23.746], [2.358, 2.5, 23.369], [0.607, 10.336, 22.27], [9.361, 3.968, 21.97], [7.611, 5.084, 22.251], [0.611, 1.203, 23.746], [4.106, 8.888, 23.789], [9.212, 9.584, 19.579], [4.109, 1.202, 23.745], [7.985, 2.64, 16.946], [4.081, 5.309, 20.168], [1.219, 2.108, 18.813], [3.948, 2.214, 19.407], [5.859, 9.226, 21.982], [7.611, 3.647, 23.784], [5.858, 1.254, 21.787], [5.857, 7.744, 23.36], [4.903, 6.581, 13.481], [6.552, 9.755, 16.834], [9.047, 7.128, 14.012], [4.107, 5.084, 22.252], [2.356, 9.222, 21.978], [7.573, 5.364, 20.081], [9.358, 1.249, 21.788], [10.263, 8.009, 19.1], [7.606, 6.449, 23.724], [4.985, 3.671, 16.739], [2.329, 0.858, 19.682], [0.68, 5.556, 20.152], [4.058, 7.853, 19.838], [4.107, 3.645, 23.785], [7.549, 4.351, 17.919], [4.321, 2.143, 15.779], [6.062, 6.987, 19.722], [7.121, 5.911, 15.831], [4.249, 9.106, 19.194], [8.695, 5.92, 13.549], [3.472, 0.242, 15.009], [7.816, 6.803, 16.564], [9.142, 9.231, 14.445], [10.246, 2.513, 11.986], [5.468, 0.316, 13.227], [5.802, 5.635, 18.276], [6.362, 3.117, 19.112], [10.379, 4.59, 14.579], [8.505, 0.047, 17.867], [4.407, 2.766, 13.912], [2.136, 8.792, 17.695], [0.09, 4.342, 15.868], [0.894, 4.652, 13.687], [6.611, 7.306, 14.236], [5.479, 9.091, 15.191], [2.017, 5.292, 13.353], [9.561, 4.311, 18.487]]}, "structure_after_r2SCAN": {"cell_angstrom": [10.5, 10.5, 29.0], "elements": "O Si O Si O O Si Si O Si O Si O O O O Si O O O O Si Si O O O Si O O O O O Si O O O O Si O O O O Si O O Si Si Si O O O Si O O Si O O O O O O Si Si O O O O O Si Si Si Si O Hf O O Hf O O O Hf Hf O O O Hf O Hf O Hf O O Hf O O O O Hf O O O O O Hf Hf O O Hf Hf O O Hf Hf O Hf O O Hf O O O O O O O O Hf O Hf O Hf O O O O O O Hf O O O Hf Hf Hf O B B O B Tm O O O O B O O B O O Tm O B O", "tags": "00111000011111000101011110011001010101110110101111110011011000000000001111222222211212111121222212111111212122222222212111122221112212121111211111111111111111111111", "positions_angstrom": [[10.264, 2.8, 5.484], [2.263, 7.018, 7.029], [2.181, 6.615, 13.524], [6.713, 0.213, 12.259], [3.423, 6.895, 11.25], [3.798, 2.827, 8.274], [10.419, 5.594, 7.524], [8.931, 3.667, 5.993], [3.517, 6.931, 6.026], [3.512, 7.299, 12.832], [3.933, 0.771, 9.889], [3.463, 2.311, 9.785], [8.022, 4.0, 11.382], [4.274, 8.763, 9.843], [2.628, 7.058, 8.609], [5.298, 7.05, 7.85], [6.586, 6.3, 8.442], [7.452, 9.496, 13.023], [7.691, 7.498, 8.507], [8.973, 6.41, 10.537], [1.378, 5.684, 6.846], [8.586, 1.705, 16.407], [4.317, 10.062, 14.0], [9.002, 2.245, 9.801], [0.601, 0.341, 11.025], [4.754, 1.205, 6.332], [3.985, 2.627, 6.669], [6.286, 10.245, 10.78], [2.414, 2.653, 16.107], [5.816, 10.239, 8.303], [1.142, 0.468, 6.114], [3.511, 8.941, 13.144], [9.658, 3.0, 8.554], [1.875, 2.44, 10.164], [2.437, 2.69, 6.121], [10.145, 1.972, 16.125], [10.167, 6.987, 8.301], [7.723, 5.548, 11.108], [4.234, 3.018, 11.036], [0.253, 10.761, 13.92], [7.506, 3.908, 5.207], [1.636, 8.515, 10.555], [5.072, 10.141, 9.742], [3.308, 9.922, 7.425], [5.314, 9.426, 18.216], [5.055, 7.336, 6.262], [0.575, 9.592, 10.013], [9.083, 7.513, 9.353], [6.527, 5.744, 10.005], [7.75, 1.478, 12.094], [9.575, 8.934, 9.952], [3.518, 3.126, 12.508], [1.452, 8.335, 6.521], [1.031, 9.946, 8.521], [2.989, 7.808, 10.011], [2.267, 2.001, 12.626], [5.306, 8.948, 6.039], [2.898, 4.613, 12.502], [7.612, 6.198, 12.625], [5.923, 6.235, 5.397], [10.247, 4.506, 8.707], [1.723, 9.815, 7.099], [6.281, 4.722, 5.968], [6.855, 5.044, 7.457], [4.933, 3.802, 6.04], [8.547, 2.899, 7.376], [9.44, 5.187, 6.303], [0.447, 2.175, 7.969], [0.943, 2.064, 6.4], [4.836, 10.209, 6.997], [1.104, 1.814, 11.477], [8.736, 2.555, 11.372], [2.313, 5.342, 17.996], [1.303, 1.06, 15.322], [0.414, 7.09, 23.483], [0.409, 9.531, 23.544], [9.164, 3.143, 23.122], [2.16, 7.139, 21.524], [3.91, 7.088, 23.481], [2.161, 1.891, 21.54], [2.16, 8.385, 23.113], [4.277, 4.649, 18.314], [1.116, 10.028, 16.57], [9.161, 9.864, 21.731], [5.471, 1.353, 17.133], [5.663, 3.143, 23.122], [4.146, 10.912, 19.857], [5.696, 1.852, 19.332], [7.706, 8.558, 16.01], [2.249, 7.015, 19.332], [5.658, 7.143, 21.523], [9.54, 5.202, 13.658], [0.413, 5.726, 22.006], [2.161, 4.609, 21.725], [7.412, 9.531, 23.546], [0.412, 4.288, 23.541], [7.632, 8.567, 19.469], [9.161, 8.387, 23.114], [7.289, 0.735, 19.917], [2.01, 8.066, 17.653], [8.434, 6.835, 17.496], [7.796, 0.748, 15.296], [2.838, 10.232, 18.162], [9.149, 6.881, 19.409], [3.911, 10.978, 22.022], [0.403, 10.993, 19.907], [9.164, 7.139, 21.527], [0.531, 4.377, 17.692], [7.413, 10.979, 22.024], [5.663, 4.614, 21.727], [7.413, 1.846, 23.499], [2.162, 3.141, 23.122], [0.411, 10.978, 22.023], [9.165, 4.609, 21.723], [7.415, 5.725, 22.004], [0.415, 1.844, 23.499], [3.91, 9.53, 23.542], [9.056, 10.143, 19.356], [3.913, 1.844, 23.498], [7.831, 3.098, 16.691], [3.941, 5.962, 19.905], [1.012, 2.716, 18.549], [3.777, 2.828, 19.143], [5.663, 9.868, 21.735], [7.415, 4.288, 23.537], [5.662, 1.895, 21.54], [5.661, 8.386, 23.113], [4.872, 6.759, 13.43], [6.437, 10.158, 16.662], [9.02, 7.524, 13.95], [3.911, 5.725, 22.006], [2.16, 9.864, 21.731], [7.327, 6.022, 19.898], [9.162, 1.89, 21.541], [10.186, 8.553, 19.086], [7.41, 7.091, 23.477], [4.867, 4.142, 16.507], [2.148, 1.47, 19.407], [0.512, 6.03, 19.847], [3.813, 8.478, 19.646], [3.911, 4.286, 23.538], [7.398, 4.838, 17.608], [4.279, 2.486, 15.684], [5.837, 7.556, 19.469], [7.178, 6.234, 15.693], [4.033, 9.703, 18.962], [8.824, 6.311, 13.426], [3.374, 0.539, 14.872], [7.81, 7.219, 16.383], [9.112, 9.628, 14.378], [10.251, 2.59, 11.976], [5.299, 0.466, 13.046], [5.667, 6.231, 17.982], [6.203, 3.706, 18.857], [10.517, 4.917, 14.6], [8.394, 0.505, 17.596], [4.468, 2.963, 13.781], [1.947, 9.382, 17.428], [-0.194, 4.951, 15.921], [1.213, 4.495, 14.094], [6.578, 7.616, 14.079], [5.366, 9.376, 15.09], [2.082, 5.254, 13.374], [9.241, 4.751, 18.476]]}, "notes_on_the_results": {"known_limit": "Where our DFT code holds a lanthanide's 4f shell in the core, it uses pslibrary's PAW files with an added f projector. That projector was set by agreement with VASP, so a repeat in VASP isn't wholly independent. "}, "run_times": ["melt and quench of 2 cells with the learned potential PET-MAD, 64 runs (164 atoms): 2,099 to 4,952 s each on 4 vCPUs (AMD EPYC, Intel Xeon).", "r²SCAN relaxation in our DFT code, 128 runs (164 atoms): 104 to 811 s each on 16 vCPUs (AMD EPYC, Intel Xeon).", "HSE06 single point in our DFT code, 4 runs (164 atoms): 453 to 1,046 s each on 16 vCPUs (AMD EPYC, Intel Xeon)."]}